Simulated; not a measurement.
{"formula": "Mg4TeSe2S", "space_group": "P-4m2", "property": "point defect", "of": {"defect": "Se on Te's site"}, "method": {"name": "r²SCAN+rVV10 supercell at one k-point, searched from several starting structures in PBEsol, corrected for its size, and set against HSE06's band edges", "program": "VASP 6.6.1, with our DFT code for the band edges and the permittivity, and pydefect 0.10.1 for the correction"}, "notes": ["Charges from +2 to −2 were calculated, in a supercell of 48 atoms whose images lie 9.5 Å apart. There, at one mean-value k-point, away from Γ, VASP relaxed 16 defect structures with PBEsol, and then, with r²SCAN+rVV10, the best at each charge that the defect held. A relaxation stops, often at its first step in the second functional, once it is predicted to gain under 4 meV more in the first or 8 meV in the second, and that gain is counted. One that runs out of steps may have up to 50 meV left. The size correction (after Kumagai and Oba) uses a static permittivity of 6.8 to 6.9 by axis.", "An electron that might trap itself beside it wasn't sought. Only the nearest neighbours are listed, so longer bonds may be left out.", "The remaining notes are on the crystal's structure and ground state.", "The gap in r²SCAN+rVV10 is typically 20 to 30% too narrow, by our tests."], "caution": "Some of these results are doubtful; see the notes after them.", "structure": {"cell": {"a": 4.259, "c": 11.794}, "sites": [["Mg", "2g", 0, 0.5, 0.1467], ["Mg", "2g", 0, 0.5, 0.6077], ["Te", "1a", 0, 0, 0], ["Se", "2f", 0.5, 0.5, 0.2702], ["S", "1d", 0, 0, 0.5]], "relaxed_in": "r²SCAN+rVV10", "starting_structure": "a calculated one, made by putting other elements into a structure from the Materials Project or the Crystallography Open Database and relaxing it with the learned potential PET-OMat"}, "values": {"stable_charges": null, "transition_levels": null, "formation_energy_with_fermi_level_at_valence_band_top_eV": null, "formation_energy_with_fermi_level_in_mid_gap_eV": null}, "ground_state": {"method": "r²SCAN+rVV10", "program": "our DFT code", "energy_above_hull_meV_per_atom": 48, "magnetic_order": "none"}, "notes_on_the_results": {"notes": ["The band edges are HSE06's, by our DFT code, 2.9 eV apart. Aligned by the mean electrostatic potential, HSE06's valence-band top lies 0.30 eV below r²SCAN+rVV10's, and its conduction-band bottom 0.03 eV above r²SCAN+rVV10's, whose gap is 2.53 eV with the supercell's settings. These values leave out spin–orbit coupling, which narrows the ground state's gap by 0.05 eV. Unless it is said below, a deep level stays put while those edges move, so its depth changes by that edge's shift.", "The defect's levels aren't settled, since at a charge of +2 the whole cell rearranged. Started from the same rearrangement, the perfect supercell gains nothing that matters in PBEsol, so the rearrangement is the defect's own, and reaches too far for this cell.", "The study goes on without counting those runs of the defect, so none of the numbers below is settled. That leaves no calculated state at a charge of +2, though one there may be stable. It may lie far lower, so any formation energy below may be far too high, and any charge beyond those that were calculated is a guess. As the Fermi level rises through the gap, the defect's charge goes from +1 to 0. (+1/0) lies 0.12 eV above the valence-band top and 2.74 eV below the conduction-band bottom: its hole traps itself on a pair of Te that were 4.28 Å apart, though it is at the point of spreading. That comes from the closed shell's own orbital, counted from the band edge, which avoids the self-interaction that spreads such a carrier. This level moves with that edge, so HSE06's shift is no part of its depth. This study doesn't try the perfect crystal, which may trap a hole as deeply by itself.", "At a charge of 0, it has 4 Mg at 2.58 Å, where Te had 4 Mg at 2.74 Å. At a charge of +1 the defect has the trapped hole. It is shared by two Te, which close from 4.28 to 3.60 Å and hold 41% and 36% of its orbital.", "Formation energy, not settled: −0.08 eV with the Fermi level in mid-gap (−0.20 eV at the valence-band top and −0.08 eV at the conduction-band bottom), under the conditions of growth that favour the defect most, with chemical potentials, counted from the elements at 0 K, of −0.98 eV for Se and −0.09 eV for Te, in equilibrium with solid MgSe from the Materials Project and solid MgTe from the Materials Project. Where the energy is below zero, the defect would form until it had moved the Fermi level. These energies put the crystal 48 meV per atom above its competing phases of other formulas, so it is taken as level with them, which narrows the chemical potentials' range or fixes them.", "At a charge of +2 at least one starting structure didn't settle, or rearranged the whole cell, and is left out.", "These further numbers aren't settled. A state at a charge of +2 isn't counted, since the whole cell rearranged. If it is counted, then by r²SCAN+rVV10's own states, at +2, 0, −1 and −2, without the trapped one, the uncounted state at a charge of +2 misses being stable by 2.34 eV. The distortion that traps the hole costs 0.84 eV, so that its light would peak at 1.89 eV."], "on_the_method": {"known_error": "This sort of defect wasn't checked systematically, but donors' levels deeper than 0.1 eV were 0.4 eV from measured ones on average, and anion vacancies' 0.6 eV; formation energies were 0.5 eV off for Schottky and Frenkel pairs, nearly all in halides, and a like calculation of neutral oxygen vacancies was 0.8 eV off."}}, "run_times": {"this_property": ["Our DFT code, r²SCAN single point, 2 runs (8 atoms): 8 s (50 k-points) and 14 s (196 k-points) on 4 vCPUs (AMD EPYC).", "Our DFT code, r²SCAN single point with band energies, 2 runs (8 atoms, 50 k-points): 8 s (bands at 11 k-points) and 14 s (bands at 41 k-points) on 4 vCPUs (AMD EPYC).", "Our DFT code, HSE06 single point with band energies (8 atoms, 50 k-points, bands at 3 k-points): 52 s on 16 vCPUs (AMD EPYC).", "Our DFT code, r²SCAN single point with band energies (8 atoms, 147 k-points, bands at 4 k-points): 11 s on 4 vCPUs (AMD EPYC).", "Our DFT code, r²SCAN DFPT Γ-point phonons, permittivity and Born charges with their ground state (8 atoms, 100 k-points, further k-points of its own for the field's response): 35 s on 16 vCPUs (AMD EPYC).", "pydefect, finite-size charge corrections, 22 runs: 2 to 4 s each on 4 vCPUs (AMD EPYC), summing to 57 s.", "Its runs, timed or not, include those on the perfect crystal, and any on an element, but not those behind its hull of competing phases."]}}